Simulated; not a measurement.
{"formula": "LaP5", "space_group": "P2_1/m", "property": "spin–orbit splittings at the band edges", "method": {"name": "r²SCAN with spin–orbit coupling", "program": "dft", "known_error": "In our tests on 11 semiconductors with no atom heavier than tellurium, r²SCAN's split-off energies were typically 5% under the measured ones (in Carrier and Wei, arXiv:cond-mat/0403409), while its gaps are usually too narrow, and its spin splittings have had only one test against measurement (Sakano et al., arXiv:1205.3005)."}, "notes": ["The bands, and so the gap, were made self-consistent with spin–orbit coupling, with no atom moved.", "The crystal has an inversion, which with time reversal keeps every level twofold, so no band's spins are split.", "Coordinates of k are in the reciprocal axes of the conventional cell."], "caution": "The crystal's structure or ground state is in some doubt; see the notes after the results.", "values": {"r²SCAN_gap_without_the_coupling_eV": 0.3, "r²SCAN_gap_with_the_coupling_eV": 0.3, "valence_top_at": "Γ", "conduction_bottom_at": "near k = (0.5, 0.16, 0)", "valence_spin_splitting_meV": 0, "valence_spin_splitting_coefficient_α_eV_Å": 0, "conduction_spin_splitting_meV": 0, "conduction_spin_splitting_coefficient_α_eV_Å": 0}, "structure": {"cell": {"a": 5.574, "b": 9.707, "c": 10.031, "beta": 104.21}, "sites": [["La", "2e", 0.1195, 0.25, 0.4739], ["La", "2e", 0.1462, 0.25, 0.9949], ["P", "2e", 0.5634, 0.25, 0.3442], ["P", "2e", 0.5879, 0.25, 0.8555], ["P", "4f", 0.0854, 0.5338, 0.8423], ["P", "4f", 0.1284, 0.5406, 0.3606], ["P", "4f", 0.4444, 0.5848, 0.8089], ["P", "4f", 0.4713, 0.5932, 0.3093]], "relaxed_in": "r²SCAN", "starting_structure": "a calculated one from the Materials Project"}, "ground_state": {"method": "r²SCAN", "program": "dft", "energy_above_hull_meV_per_atom": 0, "magnetic_order": "none"}, "notes_on_the_results": {"notes": ["Without the coupling, neither edge is a threefold level that lies clear of the other bands, so no split-off energy is given.", "The remaining notes are on the crystal's structure and ground state.", "In r²SCAN, a gap as narrow as this crystal's is often half the real one, or less."]}, "run_times": {"this_property": ["r²SCAN+SOC single point with band energies (24 atoms, 36 k-points, with a search for the band edges): 12 min on 16 vCPUs (AMD EPYC)."]}}